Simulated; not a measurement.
{"formula": "LiAg2PS4", "space_group": "I-42m", "property": "point defect", "of": {"defect": "Cl on S's site"}, "method": {"name": "HSE06 supercell at one k-point, with the atoms held where r²SCAN left them after a search in PBEsol, and corrected for its size", "program": "VASP 6.6.1, with our DFT code for the band gap and the permittivities, and pydefect 0.10.1 for the correction"}, "notes": ["Charges from +1 to −1 were calculated, in a supercell of 48 atoms whose images lie 10.4 Å apart. There, at one mean-value k-point, away from Γ, VASP relaxed ten defect structures with PBEsol, and then, with r²SCAN, the best at each charge that the defect held. A relaxation stops, often at its first step in the second functional, once it is predicted to gain under 4 meV more in the first or 8 meV in the second, and that gain is counted. One that runs out of steps may have up to 50 meV left. The size correction (after Kumagai and Oba) uses a static permittivity of 8.2 to 8.6 by axis.", "Only the nearest neighbours are listed, so longer bonds may be left out.", "The remaining notes are on the crystal's structure and ground state.", "r²SCAN puts Cu's and Ag's filled d levels too high, so such a compound's gap is typically 0.6 to 1.1 eV too narrow, and can close."], "caution": "Some of these results are doubtful; see the notes after them.", "values": {"host_band_gap_eV": 2.76, "stable_charges": [1, -1], "further_charges_may_be_stable": true, "transition_levels": [{"charges": "+1/-1", "above_valence_band_eV": 1.18, "below_conduction_band_eV": 1.58}]}, "structure": {"cell": {"a": 5.605, "c": 10.832}, "sites": [["Li", "2a", 0, 0, 0], ["Ag", "4d", 0, 0.5, 0.25], ["P", "2b", 0, 0, 0.5], ["S", "8i", 0.2147, 0.2147, 0.393]], "relaxed_in": "r²SCAN", "starting_structure": "a calculated one from the Open Quantum Materials Database"}, "ground_state": {"method": "r²SCAN", "program": "our DFT code", "energy_above_hull_meV_per_atom": 22, "magnetic_order": "none"}, "notes_on_the_results": {"notes": ["VASP then ran HSE06 on four of the defect's structures and on the perfect cell, with the atoms held. Those are the states that were stable in r²SCAN or might become so, and the hybrid hasn't tested any other charge. The valence-band top is the perfect cell's highest level, moved by r²SCAN's step from its k-point to the true top, and the gap of 2.8 eV is HSE06's by our DFT code.", "As the Fermi level rises through the gap, the defect's charge goes from +1 to −1. (+1/−1) lies 1.18 eV above the valence-band top and 1.58 eV below the conduction-band bottom. It takes more than one electron at once, but there the charge 0 lies 0.01 eV higher, so near that a negative U isn't shown.", "Counting from the valence-band top, the study from r²SCAN's energies, in the same gap, has (+1/0) at 1.05 eV; (0/−1) at 1.24 eV.", "At a charge of +1, it has 1 P at 2.16 Å and 1 Li at 2.72 Å, where S had 1 P at 2.06 Å, 2 Ag at 2.53 Å and 1 Li at 2.54 Å (of which 2 Ag are now 3.13 Å away). At a charge of −1, it has 1 Li at 2.21 Å and 2 Ag at 2.61 Å, where S had 1 P at 2.06 Å, 2 Ag at 2.53 Å and 1 Li at 2.54 Å (of which 1 P is now 3.26 Å away), and lies 1.2 Å off the site.", "HSE06 often makes so wide a gap too narrow, by a few tenths of an eV or, in the widest, by over 2 eV, so levels may lie further from one edge or both than is given, and one just inside the true gap may be missed."], "on_the_method": {"known_error": "Twenty donors' levels were 0.13 eV from measured ones on average, but the eight deeper than 0.1 eV were 0.3 off and the worst 1.2."}}, "run_times": {"this_property": ["Our DFT code, r²SCAN single point (8 atoms, 75 k-points): 4 s on 4 vCPUs (AMD EPYC).", "Our DFT code, HSE06 single point with band energies (8 atoms, 75 k-points, bands at 3 k-points): 31 s on 16 vCPUs (AMD EPYC).", "Our DFT code, r²SCAN single point with band energies (8 atoms, 5×5×5 k-mesh, bands at 4 k-points): 5 s on 4 vCPUs (AMD EPYC).", "Our DFT code, r²SCAN DFPT Γ-point phonons, permittivity and Born charges with their ground state (8 atoms, 5×5×5 k-mesh, further k-points of its own for the field's response): 17 s on 16 vCPUs (AMD EPYC).", "pydefect, finite-size charge corrections, 14 runs: 1 to 3 s each on 4 vCPUs (AMD EPYC), summing to 33 s.", "Its runs, timed or not, include those on the perfect crystal, and the semilocal search for the defect's structures."]}}